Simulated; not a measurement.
{"material": "amorphous Zn₇₀Mg₂₅In₅ oxide", "family": "amorphous oxide semiconductors", "design": {"base": "Zn", "second": "In", "second_percent": 5, "third": "Mg", "third_percent": 25, "fourth": null, "fourth_percent": 0}, "nominal_atomic_percent": {"In": 2.47, "Mg": 12.35, "O": 50.62, "Zn": 34.57}, "method": "One cell of this glass, which learned potentials quenched from the melt and DFT then relaxed. One cell's values scatter about the glass's. Springs kept the hot anions from pairing. So fast a quench leaves more disorder than a real glass has, and the composition may really crystallise or unmix. VASP then calculated the cells in r²SCAN+rVV10 at one k-point, without spin. A cell counts as relaxed if no force is over 0.15 eV/Å. A learned potential proposes how the ions follow a strain or a field, and directions in which it slides are pinned. That can leave one cell's modulus a fifth too high. The moduli are Voigt's averages, an upper bound. Neighbours are counted within 1.32 times the cation's usual distance to its three nearest anions, and their means are over the cations. The mean bond length averages each kind of bond's median. The formation energy is from the elements' crystals and molecules, whose runs had their own cutoff and k-meshes, with no correction. The electrons' responses are plain r²SCAN's. The spectrum is of independent electrons on a finer mesh, with the empty bands raised by HSE06's shift. Tauc's line is fitted where α is 30,000 to 200,000 per cm, and no gap is given where it ends well below the cells' lowest transitions. The index is at 633 nm, from ε∞ in a finite field, with that spectrum's dispersion.", "check_against_measurements": {"summary": "Against measurements on dense films and bulk glasses of oxides and oxynitrides, this method's mean error, and its root-mean-square error in a change, were: density 1% low and 5% (45 cases); Young's modulus 18% low and 21% (29 cases); index 1% high and 3% (34 cases); dielectric constant κ 3% low and 37% (76 cases); Tauc gap 13% low and 23% (31 cases, and 1 with no value). Over amorphous materials of all sorts, they were 1% high and 2% for 50 bond lengths, and 1% high and 13% for 53 coordination numbers. No formation energy or thermal conductivity was compared.", "properties": {"density": {"bar": "met", "least_change_taken_as_resolved": "12%"}, "Young's modulus": {"bar": "missed, with an error in a change of 21% (23% among films), against a bar of 11% and 64% for predicting no change", "least_change_taken_as_resolved": "26%"}, "refractive index": {"bar": "missed, with an error in a change of 4.1% among films, against a bar of 3.5% and 19% for predicting no change", "least_change_taken_as_resolved": "7%"}, "dielectric constant κ": {"bar": "missed, with an error in a change of 37% (45% among films), against a bar of 15% and 90% for predicting no change", "least_change_taken_as_resolved": "57%"}, "mean bond length": {"bar": "missed, with an error in a change of 2.7% among films, against a bar of 2% and 22% for predicting no change", "least_change_taken_as_resolved": "4%"}, "mean coordination number": {"bar": "missed, with an error in a change of 13% (15% among films), against a bar of 10% and 69% for predicting no change", "least_change_taken_as_resolved": "17%"}}}, "atoms_in_the_cell": {"In": 2, "Mg": 12, "O": 49, "Zn": 34}, "density_g_per_cm3": 4.899, "youngs_modulus_gpa": 102.54, "mean_coordination": 4.104, "mean_bond_length_angstrom": 1.986, "formation_energy_ev_per_atom": -1.853, "bulk_modulus_gpa": 107.668, "shear_modulus_gpa": 38.225, "failures": [], "structure_from_the_learned_potential": {"cubic_cell_side_angstrom": 10.665, "positions_angstrom": {"In": [[7.868, 1.531, 3.694], [4.107, 5.893, 6.892]], "Mg": [[9.805, 3.628, 1.699], [0.737, 10.462, 7.502], [5.19, 0.46, 2.523], [6.103, 3.565, 6.901], [10.161, 10.122, 2.945], [8.997, 10.373, 5.611], [0.6, 2.434, 3.941], [5.419, 7.886, 1.421], [1.943, 4.75, 8.778], [2.498, 0.074, 4.488], [5.964, 5.927, 9.272], [7.649, 8.636, 3.332]], "O": [[1.236, 6.989, 3.544], [9.77, 5.595, 1.518], [5.654, 7.248, 7.835], [3.374, 6.999, 5.277], [4.412, 10.341, 4.22], [5.781, 3.707, 0.416], [3.559, 1.306, 1.512], [7.773, 5.391, 9.803], [0.079, 4.289, 4.376], [9.898, 1.007, 4.172], [9.356, 8.938, 4.221], [4.764, 6.657, 0.001], [7.444, 1.014, 5.674], [7.0, 2.396, 8.37], [3.65, 9.305, 9.316], [1.932, 9.62, 6.091], [2.348, 4.288, 6.9], [4.409, 1.377, 9.296], [0.008, 8.938, 8.649], [5.812, 2.23, 3.28], [2.168, 1.086, 7.651], [0.097, 5.524, 9.068], [2.354, 2.007, 4.589], [8.294, 8.745, 6.73], [3.579, 4.39, 2.723], [7.279, 10.508, 2.702], [5.36, 9.781, 1.025], [8.453, 3.997, 6.796], [7.423, 7.953, 1.486], [1.473, 9.992, 2.9], [9.608, 10.115, 0.98], [5.344, 10.063, 7.152], [5.034, 4.548, 8.265], [1.435, 7.744, 0.404], [6.391, 5.6, 2.333], [8.535, 6.17, 4.392], [1.128, 0.536, 10.401], [2.583, 6.578, 8.384], [6.287, 7.939, 4.577], [5.455, 4.859, 5.404], [0.787, 2.542, 1.96], [2.589, 3.539, 10.168], [7.18, 9.903, 9.44], [8.4, 3.459, 3.115], [9.631, 0.517, 7.367], [0.262, 6.761, 6.287], [3.848, 7.581, 2.571], [4.766, 2.33, 6.101], [9.023, 2.742, 0.168]], "Zn": [[0.987, 5.003, 5.844], [5.503, 0.628, 5.558], [1.58, 7.905, 5.315], [8.785, 9.601, 8.388], [9.24, 7.516, 5.602], [6.087, 0.735, 8.526], [4.084, 0.066, 0.013], [0.194, 6.29, 0.169], [10.237, 6.08, 3.362], [2.35, 1.719, 9.435], [2.837, 2.437, 6.419], [7.413, 3.34, 10.036], [7.89, 6.152, 1.048], [3.402, 10.157, 7.505], [8.497, 2.019, 7.172], [0.744, 7.249, 8.103], [0.376, 9.334, 10.515], [2.679, 3.127, 1.502], [3.004, 6.018, 3.562], [10.006, 1.208, 0.207], [4.483, 3.261, 4.329], [4.439, 8.417, 4.273], [4.56, 3.257, 9.636], [6.424, 8.413, 6.459], [8.822, 4.304, 4.913], [6.511, 5.997, 4.26], [9.038, 4.965, 8.392], [6.59, 3.644, 2.232], [5.544, 8.854, 8.963], [1.73, 0.748, 1.637], [3.143, 7.539, 9.956], [7.497, 9.817, 0.781], [2.04, 8.254, 2.228], [4.712, 5.213, 1.314]]}}, "structure_relaxed_by_dft": {"cubic_cell_side_angstrom": 10.615, "positions_angstrom": {"In": [[7.842, 1.52, 3.672], [4.088, 5.866, 6.859]], "Mg": [[9.759, 3.604, 1.685], [0.733, 10.411, 7.508], [5.165, 0.442, 2.51], [6.086, 3.557, 6.849], [10.13, 10.073, 2.939], [8.975, 10.325, 5.6], [0.624, 2.434, 3.924], [5.421, 7.819, 1.442], [1.927, 4.725, 8.733], [2.492, 0.098, 4.47], [5.945, 5.916, 9.214], [7.636, 8.579, 3.319]], "O": [[1.23, 6.953, 3.523], [9.727, 5.557, 1.51], [5.623, 7.224, 7.793], [3.336, 6.98, 5.27], [4.382, 10.295, 4.205], [5.748, 3.681, 0.429], [3.543, 1.295, 1.507], [7.74, 5.386, 9.747], [0.081, 4.268, 4.339], [9.881, 1.008, 4.162], [9.335, 8.89, 4.211], [4.761, 6.641, 10.609], [7.429, 1.01, 5.65], [6.973, 2.398, 8.326], [3.601, 9.275, 9.266], [1.899, 9.6, 6.059], [2.343, 4.277, 6.863], [4.39, 1.367, 9.252], [0.004, 8.884, 8.618], [5.778, 2.196, 3.284], [2.147, 1.09, 7.613], [0.095, 5.483, 9.009], [2.415, 2.053, 4.534], [8.252, 8.719, 6.709], [3.544, 4.364, 2.699], [7.248, 10.448, 2.692], [5.328, 9.704, 1.027], [8.397, 3.988, 6.747], [7.416, 7.91, 1.482], [1.482, 9.945, 2.901], [9.578, 10.064, 0.99], [5.315, 10.009, 7.115], [5.029, 4.53, 8.223], [1.432, 7.687, 0.409], [6.341, 5.593, 2.311], [8.474, 6.148, 4.367], [1.114, 0.527, 10.329], [2.585, 6.54, 8.347], [6.255, 7.916, 4.542], [5.398, 4.83, 5.371], [0.771, 2.509, 1.944], [2.582, 3.537, 10.126], [7.139, 9.868, 9.407], [8.349, 3.439, 3.081], [9.593, 0.517, 7.353], [0.254, 6.735, 6.256], [3.839, 7.523, 2.563], [4.76, 2.304, 6.104], [8.994, 2.748, 0.136]], "Zn": [[0.989, 4.999, 5.798], [5.496, 0.624, 5.523], [1.542, 7.896, 5.264], [8.737, 9.552, 8.375], [9.174, 7.465, 5.604], [6.058, 0.743, 8.451], [4.065, 0.058, 0.02], [0.189, 6.241, 0.153], [10.171, 6.075, 3.346], [2.35, 1.712, 9.397], [2.848, 2.432, 6.423], [7.367, 3.332, 9.99], [7.858, 6.108, 1.039], [3.382, 10.106, 7.453], [8.473, 2.017, 7.14], [0.765, 7.219, 8.059], [0.386, 9.272, 10.478], [2.651, 3.111, 1.491], [2.997, 5.975, 3.569], [9.944, 1.195, 0.187], [4.364, 3.166, 4.293], [4.399, 8.378, 4.269], [4.549, 3.242, 9.578], [6.385, 8.385, 6.42], [8.774, 4.279, 4.87], [6.454, 5.967, 4.242], [8.989, 4.943, 8.334], [6.518, 3.637, 2.254], [5.504, 8.815, 8.944], [1.714, 0.726, 1.609], [3.133, 7.507, 9.92], [7.462, 9.774, 0.775], [2.049, 8.214, 2.219], [4.663, 5.191, 1.293]]}}, "run_times": ["melt and quench on the learned potential PET-MAD-S 1.6 (with VASP's single points, to correct its pressure), 6 runs (97 to 104 atoms): 2,363 to 7,709 s each on 16 vCPUs (AMD EPYC, Intel Xeon).", "r²SCAN+rVV10 relaxation in VASP, 6 runs (97 to 104 atoms): 700 to 1,666 s each on 16 vCPUs (AMD EPYC, Intel Xeon).", "r²SCAN response to a field in VASP, 4 runs (97 to 104 atoms): 1,132 to 3,387 s each on 16 vCPUs (AMD EPYC, Intel Xeon).", "r²SCAN+rVV10 force constants in VASP, 4 runs (97 to 104 atoms): 1,187 to 3,414 s each on 16 vCPUs (AMD EPYC, Intel Xeon).", "r²SCAN+rVV10 elastic constants in VASP, 6 runs (97 to 104 atoms): 1,503 to 4,263 s each on 16 vCPUs (AMD EPYC).", "HSE06 levels in VASP, 4 runs (97 to 104 atoms): 190 to 476 s each on 16 vCPUs (AMD EPYC, Intel Xeon).", "r²SCAN optical spectrum in VASP, 4 runs (97 to 104 atoms): 1,197 to 2,146 s each on 16 vCPUs (AMD EPYC, Intel Xeon)."]}